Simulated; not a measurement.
{"formula": "Sr2OIF", "space_group": "Cmme", "property": "electric field gradients and quadrupole couplings", "method": {"name": "r²SCAN+rVV10", "program": "dft", "known_error": "In our tests on 74 crystals, 83 quadrupole couplings of various elements lay typically 10% from the measured ones, and within 25% four times in five, though small ones can be far off."}, "notes": ["The gradients are for atoms at rest. Vzz is the tensor's principal value of largest size. A coupling is the size of eQVzz/h, for the isotope's tabulated quadrupole moment Q (Stone, IAEA, INDC(NDS)-0833, 2021).", "Spin–orbit coupling is left out, which can move the gradients at and beside I. In our tests it moved some heavy elements' by next to nothing, and Bi's in Bi₂Se₃ by over half.", "The remaining notes are on the crystal's structure and ground state.", "The gap in r²SCAN+rVV10 is typically 20 to 30% too narrow, by our tests."], "values": {"sites": {"Sr": {"Vzz_1e21_V_per_m2": 9.15, "asymmetry": 0.08, "isotope": "87Sr", "quadrupole_coupling_size_MHz": 67.5, "highest_NQR_line_MHz": 11.2}, "O": {"Vzz_1e21_V_per_m2": 1.63, "asymmetry": 0.7, "isotope": "17O", "quadrupole_coupling_size_MHz": 1.01, "highest_NQR_line_MHz": 0.281}, "I": {"Vzz_1e21_V_per_m2": -4.86, "asymmetry": 0.18, "Vzz_axis": "along b", "isotope": "127I", "quadrupole_coupling_size_MHz": 80.8, "highest_NQR_line_MHz": 24.1}, "F": {"Vzz_1e21_V_per_m2": -0.7, "asymmetry": 0.42}}}, "structure": {"cell": {"a": 6.032, "b": 13.343, "c": 6.017}, "sites": [["Sr", "8m", 0, 0.0839, 0.2283], ["O", "4a", 0.25, 0, 0], ["I", "4g", 0, 0.25, 0.744], ["F", "4b", 0.25, 0, 0.5]], "relaxed_in": "r²SCAN+rVV10", "starting_structure": "a calculated one, made by putting other elements into a structure from the Materials Project or the Crystallography Open Database and relaxing it with the learned potential PET-OMat"}, "ground_state": {"method": "r²SCAN+rVV10", "program": "dft", "energy_above_hull_meV_per_atom": 13, "magnetic_order": "none"}, "notes_on_the_results": {"notes": ["By Löwdin's projections, I's p orbital along the axis of Vzz holds 1.77 electrons, and the two across it 1.78 each on average. These counts move charge from anions to cations, so they compare only between sites with like neighbours, and to about 0.03 electron. In our tests an imbalance of under 0.2 electron followed the gradient poorly."]}, "run_times": {"this_property": ["r²SCAN+rVV10 single point with electric field gradients (10 atoms, 144 k-points): 22 s on 4 vCPUs (Intel Xeon).", "r²SCAN+rVV10 single point (10 atoms, 144 k-points): 26 s on 4 vCPUs (Intel Xeon).", "Together these used 3.2 vCPU-minutes."]}}